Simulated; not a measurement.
{"material": "amorphous In₁₁Te₈₉", "family": "selector and phase-change alloys", "design": {"base": "Te", "second": "In", "second_percent": 11, "third": null, "third_percent": 0, "fourth": null, "fourth_percent": 0}, "nominal_atomic_percent": {"In": 11.0, "Te": 89.0}, "method": "One cell of this glass. A learned potential (a NEP) made a melt of about 100 atoms at 1400 K. The DFT code then cooled it on r²SCAN+rVV10's own forces, from 1200 to 300 K at 14 K/ps under 0.3 GPa, at Γ, with large-core PAW datasets, a cutoff of 300 eV, a smearing of 0.15 eV, steps of 12 fs and a loose convergence of the electrons. It then relaxed the atoms and the volume at 0 K, with its usual datasets. One cell's values scatter about the glass's. The load was chosen to bring six trial glasses near their measured densities when a learned potential cooled them. So fast a quench leaves more disorder than a real glass has, and the composition may really crystallise or unmix. The DFT code calculated the cells in r²SCAN+rVV10 at Γ, without spin. A cell counts as relaxed if no force is over 0.15 eV/Å. A learned potential proposes how the ions follow a strain or a field, and directions in which it slides are pinned. That can leave one cell's modulus a fifth too high. The moduli are Voigt's averages, an upper bound. Neighbours are counted within 0.4 Å of the sum of their covalent radii but not across four-membered rings, and their means are over the atoms. The mean bond length averages each kind of bond's median. The formation energy is from the elements' crystals, in the same build and at the same cutoff but on their own k-meshes, with no correction. The electrons' responses are plain r²SCAN's. ε∞ and the Born charges are by perturbation theory, on a shifted 2×2×2 mesh. The spectrum is the DFT code's, of independent electrons on a 2×2×2 mesh, with the empty bands raised by HSE06's shift. Tauc's line is fitted where α is 100,000 to 400,000 per cm. The index is at 1550 nm, from that spectrum alone. The index leaves out the defects' absorption, below the Tauc gap or under 0.25 eV in r²SCAN. From that cut up to the foot of the range of Tauc's fit, or to 0.2 eV above the cut if that is higher, ε₂ is capped by a curve of Tauc's form, (1 − cut/E)², which is scaled to meet the spectrum there, so that ε₂ falls to zero with no step. That shape is a choice. The cut, and the share of ε₂ that the cap keeps, are the whole glass's. A nearly gapless cell's index can be a fifth from the others'. The gap between a cell's HSE06 levels is left out where its gap at Γ in r²SCAN+rVV10 is under 0.25 eV, as such a cell may have a lower state with spin.", "check_against_measurements": "None of these values has been checked against measurements.", "atoms_in_the_cell": {"In": 10, "Te": 88}, "density_g_per_cm3": 5.727, "youngs_modulus_gpa": null, "mean_coordination": 2.388, "mean_bond_length_angstrom": 2.832, "formation_energy_ev_per_atom": 0.004, "refractive_index": 4.668, "tauc_gap_ev": 0.636, "bulk_modulus_gpa": null, "shear_modulus_gpa": null, "hse06_gap_between_levels_at_gamma_ev": null, "failures": ["It gave no response to a field. Its gap in r²SCAN is under 0.25 eV, at Γ or on a 2×2×2 mesh, which is too narrow for a response to a field."], "structure_relaxed_by_dft": {"cubic_cell_side_angstrom": 15.31, "positions_angstrom": {"In": [[7.407, 9.7, 1.812], [9.603, 14.178, 10.137], [14.637, 5.923, 5.536], [1.647, 3.028, 3.029], [13.55, 9.362, 1.058], [13.449, 13.11, 11.595], [13.265, 4.883, 2.143], [5.875, 1.03, 10.136], [3.633, 2.724, 14.602], [1.152, 9.783, 4.327]], "Te": [[1.75, 13.679, 3.634], [14.853, 1.09, 2.817], [7.946, 10.259, 8.819], [14.237, 12.526, 7.668], [7.812, 2.355, 3.381], [9.323, 11.15, 0.301], [8.457, 15.225, 6.55], [8.722, 11.962, 4.352], [10.363, 5.22, 8.236], [12.837, 10.906, 14.093], [4.051, 6.149, 3.293], [1.479, 5.817, 14.78], [4.737, 10.748, 8.498], [0.817, 3.141, 14.695], [10.243, 6.837, 0.106], [9.497, 8.492, 13.361], [2.495, 11.923, 5.663], [6.747, 2.076, 6.455], [12.416, 15.121, 13.451], [11.731, 10.13, 3.072], [3.552, 9.269, 13.266], [6.321, 7.793, 15.07], [3.27, 1.554, 9.298], [6.223, 5.089, 11.696], [10.395, 2.496, 10.929], [12.975, 13.741, 0.479], [4.337, 11.879, 12.983], [6.042, 12.26, 4.972], [14.456, 8.749, 5.983], [6.527, 5.54, 4.487], [7.078, 14.069, 8.882], [4.258, 3.395, 1.984], [6.413, 6.568, 7.027], [2.073, 2.824, 5.848], [0.701, 13.001, 13.175], [0.229, 8.944, 12.679], [1.24, 8.482, 8.364], [7.371, 5.54, 0.961], [12.847, 2.292, 1.325], [9.254, 6.631, 11.146], [1.494, 6.533, 12.052], [3.671, 8.509, 0.704], [13.119, 6.757, 15.286], [5.348, 14.61, 1.54], [3.351, 12.921, 9.818], [7.08, 3.46, 9.128], [6.478, 0.641, 12.836], [14.732, 11.059, 9.887], [9.278, 8.043, 3.135], [15.045, 1.72, 11.695], [11.765, 5.694, 4.454], [11.155, 3.537, 6.125], [3.639, 15.154, 14.743], [3.781, 0.184, 3.631], [10.044, 0.786, 3.97], [13.683, 4.642, 12.25], [8.448, 8.915, 5.761], [7.141, 3.374, 14.338], [4.939, 10.584, 2.951], [14.693, 3.155, 6.325], [12.833, 6.418, 8.585], [3.645, 8.426, 5.032], [2.299, 6.443, 6.718], [11.588, 12.091, 6.787], [9.438, 0.422, 12.602], [1.822, 15.116, 11.615], [3.748, 3.84, 11.949], [0.922, 10.068, 1.567], [11.247, 0.319, 8.308], [9.423, 13.799, 2.38], [2.846, 14.6, 7.636], [0.546, 5.688, 2.891], [13.882, 15.236, 9.515], [10.691, 11.942, 11.342], [8.944, 2.164, 0.757], [6.941, 7.857, 10.246], [12.754, 8.665, 12.356], [3.591, 8.686, 9.974], [7.831, 13.162, 14.386], [4.685, 4.617, 8.076], [14.116, 4.143, 9.514], [13.85, 12.207, 3.377], [12.633, 14.099, 5.011], [10.817, 10.012, 9.088], [0.45, 14.584, 0.244], [11.004, 4.274, 12.959], [6.98, 11.755, 12.166], [11.104, 8.742, 6.384]]}}, "notes_on_the_results": {"why_null": "Values of hse06_gap_between_levels_at_gamma_ev that aren't known to be sound are left out. Values of youngs_modulus_gpa, bulk_modulus_gpa and shear_modulus_gpa that aren't known to be sound are left out."}, "run_times": ["melt and quench on a learned NEP in LAMMPS, and an anneal on PET-MAD-S 1.6, of which only 4 hot melts are used here, 6 runs (97 to 104 atoms): 991 to 1,541 s each on 4 vCPUs (AMD EPYC, Intel Xeon).", "r²SCAN+rVV10 dynamics in the DFT code, for one of a quench's four stages, 16 runs (97 to 104 atoms): 153 to 266 s each on one H100.", "r²SCAN+rVV10 relaxation, 4 runs (97 to 104 atoms): 111 to 441 s each on 8 vCPUs (AMD EPYC, Intel Xeon).", "r²SCAN optical spectrum and HSE06 levels in the DFT code, 4 runs (97 to 104 atoms): 138 to 301 s each on 16 vCPUs (AMD EPYC, Intel Xeon).", "r²SCAN+rVV10 elastic constants in the DFT code, with the ions' moves proposed by the learned potential PET-MAD-S 1.6, 4 runs (97 to 104 atoms): 293 to 545 s each on 16 vCPUs (AMD EPYC, Intel Xeon).", "r²SCAN response to a field in the DFT code, 3 runs (97 to 104 atoms): 25 to 47 s each on one H100.", "r²SCAN+rVV10 force constants in the DFT code, along moves proposed by the learned potential PET-MAD-S 1.6, 3 runs (97 to 104 atoms): 128 to 196 s each on 16 vCPUs (AMD EPYC)."]}